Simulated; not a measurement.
{"formula": "Hg3CdS4", "space_group": "I-42m", "property": "point defect", "of": {"defect": "interstitial Hg"}, "method": {"name": "r²SCAN+rVV10 supercell at one k-point, searched from several starting structures in PBEsol, corrected for its size, and set against HSE06's band edges", "program": "VASP 6.6.1, with our DFT code for the band edges and the permittivity, and pydefect 0.10.1 for the correction", "known_error": "This sort of defect wasn't checked systematically, but donors' levels deeper than 0.1 eV were 0.4 eV from measured ones on average, and anion vacancies' 0.6 eV; formation energies were 0.5 eV off for Schottky and Frenkel pairs, nearly all in halides, and a like calculation of neutral oxygen vacancies was 0.8 eV off."}, "notes": ["Charges from +2 to 0 were calculated, in a supercell of 48 atoms whose images lie 11.0 Å apart. There, at one mean-value k-point, away from Γ, VASP relaxed seven defect structures with PBEsol, and then, with r²SCAN+rVV10, the best at each charge that the defect held. A relaxation stops, often at its first step in the second functional, once it is predicted to gain under 4 meV more in the first or 8 meV in the second, and that gain is counted. One that runs out of steps may have up to 50 meV left. The size correction (after Kumagai and Oba) uses a static permittivity of 18.3 to 18.4 by axis, from our DFT code's perturbation theory with r²SCAN. That functional gives this crystal a direct gap of only 0.24 eV, so the permittivity is a rough one, from a coarse k-mesh that avoids the points of high symmetry.", "The remaining notes are on the crystal's structure and ground state.", "The ground state's two gaps alone don't show whether spin–orbit coupling has inverted the bands."], "caution": "Some of these results are doubtful; see the notes after them.", "values": {"host_band_gap_eV": 0.82, "stable_charges": [2, 1, 0], "further_charges_may_be_stable": true, "transition_levels": [{"charges": "+2/+1", "above_valence_band_eV": 0.81, "below_conduction_band_eV": 0.01, "kind": "shallow donor"}, {"charges": "+1/0", "above_valence_band_eV": 0.82, "below_conduction_band_eV": 0.0, "kind": "shallow donor"}], "formation_energy_with_fermi_level_at_valence_band_top_eV": {"+2": -0.18, "+1": 0.63, "0": 1.45}, "formation_energy_with_fermi_level_in_mid_gap_eV": 0.64, "growth_for_these_energies": {"favours_the_defect": "most", "chemical_potentials_from_elements_at_0_K_eV": {"Hg": 0.0}, "in_equilibrium_with": ["the phases into which the crystal would decompose, in its place", "elemental Hg"]}, "opposite_growth": {"chemical_potentials_from_elements_at_0_K_eV": {"Hg": -0.48}, "in_equilibrium_with": ["the phases into which the crystal would decompose, in its place", "elemental S", "solid CdS from the Materials Project"], "adds_to_formation_energy_eV": 0.48}}, "structure": {"cell": {"a": 5.883, "c": 11.767}, "sites": [["Hg", "2a", 0, 0, 0], ["Hg", "4d", 0, 0.5, 0.25], ["Cd", "2b", 0, 0, 0.5], ["S", "8i", 0.2484, 0.2484, 0.3758]], "relaxed_in": "r²SCAN+rVV10", "starting_structure": "a calculated one from the Alexandria database"}, "ground_state": {"method": "r²SCAN+rVV10", "program": "our DFT code", "energy_above_hull_meV_per_atom": 35, "magnetic_order": "none"}, "notes_on_the_results": {"notes": ["Aligned by the mean electrostatic potential, HSE06's valence-band top lies 0.33 eV below r²SCAN+rVV10's, and its conduction-band bottom 0.30 eV above r²SCAN+rVV10's, whose gap is 0.19 eV with the supercell's settings. These values leave out spin–orbit coupling, which narrows the ground state's gap by 0.05 eV. Unless it is said below, a deep level stays put while those edges move, so its depth changes by that edge's shift.", "The level (+2/+1) is shallow: no deeper state of its electron was found by a search that began in PBEsol, and a hydrogen-like model with a calculated band mass of 0.07 free-electron masses binds it by roughly 0.011 eV. The level (+1/0) is shallow: no deeper state of its electron was found by a search that began in PBEsol, and a hydrogen-like model with a calculated band mass of 0.07 free-electron masses binds it by under 0.01 eV.", "At a charge of +2, it has 4 S at 2.58 to 2.63 Å and 2 Cd at 3.08 to 3.11 Å.", "These energies put the crystal 35 meV per atom above its competing phases of other formulas, so it is taken as level with them, which narrows the chemical potentials' range or fixes them.", "No run was made at a negative charge, since the search stops where PBEsol shows no level of the defect's own for more electrons, so such a state isn't ruled out.", "With the Fermi level less than 0.09 eV above the valence-band top its energy is below zero, so it would form until it had pushed the Fermi level back.", "Only its likeliest places were calculated, so a lower one may have been missed. With so narrow a gap in r²SCAN the bands are far from parabolic, so the band mass is rough, and so is a shallow level's depth. Only the nearest neighbours are listed, so longer bonds may be left out.", "The remaining notes are on the crystal's structure and ground state.", "In r²SCAN+rVV10, a gap as narrow as this crystal's is often half the real one, or less."]}, "run_times": {"this_property": ["Our DFT code, r²SCAN single point, 2 runs (8 atoms): 7 s (200 k-points) and 10 s (75 k-points) on 4 vCPUs.", "Our DFT code, r²SCAN single point with band energies, 3 runs (8 atoms): from 7 s (147 k-points, bands at 3 k-points) to 22 s (147 k-points, bands at 70 k-points) on 4 vCPUs, summing to 37 s.", "Our DFT code, HSE06 single point (8 atoms, 75 k-points): 35 s on 16 vCPUs (AMD EPYC).", "Our DFT code, HSE06 single point with band energies (8 atoms, 75 k-points, bands at 3 k-points): 58 s on 16 vCPUs (AMD EPYC).", "Our DFT code, r²SCAN DFPT permittivity and Born charges with their ground state (8 atoms, 75 k-points): 9.1 min on 4 vCPUs (AMD EPYC).", "Our DFT code, r²SCAN DFPT Γ-point phonons with their ground state (8 atoms, 75 k-points): 7.1 min on 16 vCPUs (AMD EPYC).", "pydefect, finite-size charge corrections, 7 runs: 2 to 3 s each on 4 vCPUs (AMD EPYC), summing to 17 s.", "Its runs, timed or not, include those on the perfect crystal, and any on an element, but not those behind its hull of competing phases."]}}